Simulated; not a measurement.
{"material": "amorphous LuNbO₄ on 4H-SiC", "family": "amorphous insulators on GaN and silicon carbide", "design": {"channel": "4H-SiC", "host": "Nb", "guest": "Lu", "share": 0.5, "nitrogen": 0}, "what": "band alignment of amorphous LuNbO₄ on 4H-SiC(0001)", "method": "The line-up is the mean of 10 stacks in r²SCAN, and the insulator's edges are the median of 6 vibrating cells in dielectric-dependent PBE0. All were quenched with the learned potential PET-MAD. The channel's edges are HSE06's, with spin–orbit coupling. The code is our DFT code, but for the channel's lattice and spin–orbit shift and the permittivity, which are VASP's. The interfaces are abrupt, with no interlayer. A stack has a gap if r²SCAN gives it over 0.3 eV at its one k-point. The others are averaged in, and the barriers are unsound if they are the majority. VASP is version 6.6.1, in our patched build r9 for the channel, and our patched build r10 for the permittivity. Stacks and cells of the glass are tested by their structures, with limits of our own, and those that fail are left out of the means. A stack fails if no chain of bonds leads through its insulator, if it holds a molecule of N₂, or if it partly crystallised. A cell of the glass fails for either of the last two reasons, and also counts as partly crystallised if neighbouring cations' bond-order vectors q₆ overlap by over 0.5 on average. One with a bond between two anions is also run in r²SCAN on 2×2×2 k-points, and fails unless it has a gap of at least 0.5 eV there. Any that fail several tests are counted under only one. The method's own check against measurements was made without these tests. In 1 of the 6 cells of the glass that count, the relaxation stopped with a force of over 0.1 eV/Å left. The largest is 0.21 eV/Å. In 4 of the 6 cells of the glass that count, the conduction edge passes over a different number of empty levels in the snapshot than at rest, so its shift with the vibrations is partly a change of level. PET-MAD gives forces in two ways, as the gradient of its energy and by a quicker direct prediction, which needn't agree with it. The glass alone was quenched with the gradient. The stacks, and the glasses in the method's own check against measurements, were quenched with the direct forces. On average, the middles of the stacks' films are 87% as dense as the glass. The optical permittivity is from r²SCAN in VASP.", "check_against_measurements": {"summary": "Barriers for holes were compared with 18 photoemission values from three groups, mostly of simple oxides on GaN. A change of insulator within one group's values was 0.63 eV off, against 1.03 eV for predicting no change, but among the metal oxides alone it was hardly better than predicting no change. Barriers for electrons failed the same check (1.6 eV off, no better than no change), and oxynitrides, the interface's own dipole and the other properties are unchecked.", "properties": {"barrier for holes": {"bar": "missed, with an error in a change of 0.63 eV, where 0.5 was allowed and predicting no change gives 1.03", "least_change_taken_as_resolved": "0.65 eV"}}, "failed": {"barrier for electrons": "an error in a change of 1.63 eV, against a bar of 0.50 and 1.60 for predicting no change"}}, "known_limit": "Against 12 measured cases on GaN and SiC, ten of this method's conduction edges were within about 0.8 eV, as often high as low. MgO's was about 3 eV too low, and that of an oxide of Al and Ti 1.5 eV too high. So a change in the barrier for electrons between insulators was no better than predicting none.", "caveats": ["By our own rule, a cell is partly crystallised if its cations' strongest Bragg peak is over half a perfect crystal's. Glassy ones have 0.15 to 0.4 of it, and some lie between.", "The hybrid's gaps of these glasses can miss those of real films by about 2 eV either way. Silica's is 9.9 eV against a measured 8.9 (Afanas'ev and Stesmans, 2000), and MgO's barriers on GaN are 2.3 eV for holes and 0.1 for electrons, against a measured 1.2 and 2.8 (Supardan and colleagues, 2019)."], "percent_of_stacks_with_a_gap": 100.0, "channel_gap_ev": 3.137, "values": {"electron_barrier_ev": -0.071, "hole_barrier_ev": 2.471, "insulator_gap_ev": 5.537, "density_g_cm3": 6.423, "optical_permittivity": 3.965}, "standard_errors_of_sampling": {"electron_barrier_ev": 0.09, "hole_barrier_ev": 0.083, "insulator_gap_ev": 0.085, "density_g_cm3": 0.073, "optical_permittivity": 0.065}, "tests_of_the_structures": {"stacks": {"calculated": 10, "passed": 10}, "cells_of_the_glass": {"calculated": 6, "passed": 6}}, "definitions": "The barrier for holes is the channel's valence edge less the insulator's, and that for electrons is the insulator's conduction edge less the channel's. By our own rule, the glass's valence edge passes over one filled level for every 20 anions, which in oxides usually puts it 0.2 to 0.7 eV under the highest, and with nitrogen can put it further. Its conduction edge passes over up to as many empty levels that are spread over fewer than ten atoms.", "run_times": ["r²SCAN and HSE06 on the channel's crystal in our DFT code (8 atoms): 8 s on 16 vCPUs (Intel Xeon).", "melt and quench of the insulator on the channel with PET-MAD, 10 runs (270 atoms): 638 to 2,855 s each on 16 vCPUs (AMD EPYC, Intel Xeon).", "r²SCAN relaxation of the stack in our DFT code, 10 runs (366 atoms): 293 to 807 s each on 16 vCPUs (AMD EPYC, Intel Xeon).", "melt, quench and vibrations of the glass with PET-MAD, on its energy's gradient, 6 runs (102 atoms): 3,139 to 3,248 s each on 4 vCPUs (Intel Xeon).", "r²SCAN relaxation of the glass in our DFT code, 6 runs (102 atoms): 180 to 1,176 s each on 16 vCPUs (AMD EPYC, Intel Xeon).", "levels of the glass in our DFT code, once with HSE06 and twice with dielectric-dependent PBE0, 6 runs (102 atoms): 627 to 1,296 s each on 16 vCPUs (AMD EPYC, Intel Xeon)."]}